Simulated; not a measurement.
{"formula": "Ca3Pd2Ag3", "space_group": "P-62m", "property": "electric field gradients and quadrupole couplings", "method": {"name": "r²SCAN", "program": "our DFT code", "known_error": "In our tests on 74 crystals, 83 quadrupole couplings of various elements lay typically 10% from the measured ones, and within 25% four times in five, though small ones can be far off."}, "notes": ["The gradients are for atoms at rest. Vzz is the tensor's principal value of largest size. A coupling is the size of eQVzz/h, for the isotope's tabulated quadrupole moment Q (Stone, IAEA, INDC(NDS)-0833, 2021).", "The gradient at Pd is what is left of large parts that cancel. In our repeats of gradients over 0.3 × 10²¹ V/m² that passed our other checks, our DFT code's and VASP's sizes differed by over a quarter at 3 of 36 sites of Pd and 12 of 55 of Pt."], "caution": "Some of these results are doubtful; see the notes after them.", "values": {"sites": {"Ca": {"Vzz_1e21_V_per_m2": -2.24, "asymmetry": 0.92, "Vzz_axis": "along c", "isotope": "43Ca", "quadrupole_coupling_size_MHz": 2.21, "highest_NQR_line_MHz": 0.43}, "Pd": {"Vzz_1e21_V_per_m2": 10.4, "asymmetry": 0.0, "isotope": "105Pd", "quadrupole_coupling_size_MHz": 166, "highest_NQR_line_MHz": 49.7}, "Ag": {"Vzz_1e21_V_per_m2": 11.4, "asymmetry": 0.54}}}, "structure": {"cell": {"a": 7.159, "c": 4.018}, "sites": [["Ca", "3f", 0.3946, 0, 0], ["Pd", "2d", "1/3", "2/3", 0.5], ["Ag", "3g", 0.7672, 0, 0.5]], "relaxed_in": "r²SCAN", "starting_structure": "a calculated one from the Alexandria database"}, "ground_state": {"method": "r²SCAN", "program": "our DFT code", "energy_above_hull_meV_per_atom": 26, "magnetic_order": "none"}, "notes_on_the_results": {"notes": ["At Pd and Ag, a coarser mesh of k-points may change the gradient by up to a quarter, or by 0.04 × 10²¹ V/m² where it is small.", "Where the asymmetry is near 1, Vzz's sign and axis say little."]}, "run_times": {"this_property": ["Our DFT code, r²SCAN single point with electric field gradients (8 atoms, 2,880 k-points): 20 s on 16 vCPUs (AMD EPYC).", "Our DFT code, r²SCAN single point with electric field gradients (8 atoms, 1,296 k-points): 32 s on 4 vCPUs (AMD EPYC).", "Together these used 7.5 vCPU-minutes."]}}